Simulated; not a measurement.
{"material": "amorphous Ta₅₈Si₂₉Zr₁₃ oxide", "family": "optical oxide films and glasses", "design": {"base": "Ta", "second": "Si", "second_percent": 29, "third": "Zr", "third_percent": 13, "fourth": null, "fourth_percent": 0}, "nominal_atomic_percent": {"O": 69.6, "Si": 8.81, "Ta": 17.63, "Zr": 3.95}, "method": "The learned potential PET-MAD-S 1.6 cooled 6 melts of about 102 atoms (starting temperature 4100 to 4500 K) at 91 to 99 K/ps, with its pressure corrected to DFT's, to 45% of their starting temperature, and then to 300 K in a few ps. r²SCAN+rVV10 then relaxed each glass's atoms and volume at 0 K. Springs kept the hot anions from pairing. So fast a quench leaves more disorder than a real glass has, and the composition may really crystallise or unmix. VASP then calculated the cells in r²SCAN+rVV10 at one k-point, without spin. A cell counts as relaxed if no force is over 0.15 eV/Å. A learned potential proposes how the ions follow a strain or a field, and directions in which it slides are pinned. That can leave one cell's modulus a fifth too high. The moduli are Voigt's averages, an upper bound. Neighbours are counted within 1.32 times the cation's usual distance to its three nearest anions, and their means are over the cations. The mean bond length averages each kind of bond's median. The formation energy is from the elements' crystals and molecules, whose runs had their own cutoff and k-meshes, with no correction. The electrons' responses are plain r²SCAN's. The spectrum is of independent electrons on a finer mesh, with the empty bands raised by HSE06's shift. Tauc's line is fitted where α is 30,000 to 200,000 per cm, and no gap is given where it ends well below the cells' lowest transitions. The index is at 633 nm, from ε∞ in a finite field, with that spectrum's dispersion.", "check_against_measurements": {"summary": "Against measurements on dense films and bulk glasses of oxides and oxynitrides, this method's mean error, and its root-mean-square error in a change, were: density 1% low and 5% (45 cases); Young's modulus 18% low and 21% (29 cases); index 1% high and 3% (34 cases); dielectric constant κ 3% low and 37% (76 cases); Tauc gap 13% low and 23% (31 cases, and 1 with no value). Over amorphous materials of all sorts, they were 1% high and 2% for 50 bond lengths, and 1% high and 13% for 53 coordination numbers. No formation energy or thermal conductivity was compared.", "properties": {"density": {"bar": "met", "least_change_taken_as_resolved": "12%"}, "Young's modulus": {"bar": "missed, with an error in a change of 21% (23% among films), against a bar of 11% and 64% for predicting no change", "least_change_taken_as_resolved": "26%"}, "refractive index": {"bar": "missed, with an error in a change of 4.1% among films, against a bar of 3.5% and 19% for predicting no change", "least_change_taken_as_resolved": "7%"}, "dielectric constant κ": {"bar": "missed, with an error in a change of 37% (45% among films), against a bar of 15% and 90% for predicting no change", "least_change_taken_as_resolved": "57%"}, "Tauc gap": {"bar": "missed, with an error in a change of 23%, against a bar of 9% and 39% for predicting no change", "least_change_taken_as_resolved": "26%"}, "mean bond length": {"bar": "missed, with an error in a change of 2.7% among films, against a bar of 2% and 22% for predicting no change", "least_change_taken_as_resolved": "4%"}, "mean coordination number": {"bar": "missed, with an error in a change of 13% (15% among films), against a bar of 10% and 69% for predicting no change", "least_change_taken_as_resolved": "17%"}}}, "density_g_per_cm3": {"mean": 5.858, "standard_error": 0.116, "cells": 6}, "youngs_modulus_gpa": {"mean": 89.554, "standard_error": 7.676, "cells": 5}, "refractive_index": {"mean": 1.921, "standard_error": 0.025, "cells": 4}, "static_dielectric_constant": {"mean": 12.94, "standard_error": 0.735, "cells": 4}, "tauc_gap_ev": {"mean": 4.98, "standard_error": 0.025, "cells": 4}, "mean_coordination": {"mean": 5.167, "standard_error": 0.05, "cells": 6}, "mean_bond_length_angstrom": {"mean": 1.898, "standard_error": 0.004, "cells": 6}, "formation_energy_ev_per_atom": {"mean": -3.069, "standard_error": 0.011, "cells": 6}, "reuss_lower_bound_on_youngs_modulus_gpa": 82.27, "neighbours": {"O": {"Si": {"number": 0.507, "median_distance_angstrom": 1.622}, "Ta": {"number": 1.399, "median_distance_angstrom": 1.943}, "Zr": {"number": 0.35, "median_distance_angstrom": 2.115}}, "Si": {"O": {"number": 4.0, "median_distance_angstrom": 1.622}}, "Ta": {"O": {"number": 5.519, "median_distance_angstrom": 1.943}}, "Zr": {"O": {"number": 6.208, "median_distance_angstrom": 2.115}}}, "spectrum": {"note": "Near and below the gap it includes the defect states that so fast a quench leaves.", "photon_energy_ev": [4.0, 4.5, 5.0, 5.5, 6.0, 6.5, 7.0, 7.5, 8.0], "epsilon_2": [0.0, 0.0, 0.044, 0.631, 2.224, 3.679, 4.151, 4.033, 3.747]}, "notes_on_the_results": {"remarks": ["Cell 2 gave no elastic constants. They came out unstable, which this method's noise can cause.", "HSE06's highest filled and lowest empty levels at Γ, which may be a defect's, lie 4.92, 4.93, 4.97, 4.96 eV apart in the cells. It puts the six levels on each side of the gap 1.09 eV further apart, on average, than r²SCAN does.", "Tauc's line is fitted to the cells' mean r²SCAN spectrum of independent electrons, raised by that much, where α is 30,000 to 200,000 cm⁻¹. α first reaches 10,000 cm⁻¹ at 5.10 eV and 100,000 cm⁻¹ at 5.60 eV.", "The cells' own indices are 1.958, 1.957, 1.914, 1.853, and those cells' mean density is 5.763 g/cm³."]}, "run_times": ["melt and quench on the learned potential PET-MAD-S 1.6 (with VASP's single points, to correct its pressure), 6 runs (102 atoms): 6,006 to 14,005 s each on 4 vCPUs (AMD EPYC).", "r²SCAN+rVV10 relaxation in VASP, 6 runs (102 atoms): 381 to 3,544 s each on 16 vCPUs (AMD EPYC, Intel Xeon).", "r²SCAN response to a field in VASP, 4 runs (102 atoms): 2,069 to 3,937 s each on 16 vCPUs (AMD EPYC).", "r²SCAN+rVV10 force constants in VASP, 4 runs (102 atoms): 415 to 775 s each on 16 vCPUs (AMD EPYC).", "r²SCAN+rVV10 elastic constants in VASP, 5 runs (102 atoms): 509 to 1,485 s each on 16 vCPUs (AMD EPYC, Intel Xeon).", "HSE06 levels in VASP, 4 runs (102 atoms): 176 to 338 s each on 16 vCPUs (AMD EPYC, Intel Xeon).", "r²SCAN optical spectrum in VASP, 4 runs (102 atoms): 667 to 1,078 s each on 16 vCPUs (AMD EPYC).", "r²SCAN+rVV10 elastic constants in VASP, with no result: 889 s on 16 vCPUs (AMD EPYC).", "r²SCAN response to a field in VASP (again, by damped steps, as the Born charges had missed their sum rule) (102 atoms): 2,712 s on 16 vCPUs (AMD EPYC)."]}